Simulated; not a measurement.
{"formula": "Be2SnGeP4", "space_group": "I-4", "property": "point defect", "of": {"defect": "Li on Be's site", "site": ["Be", "2c", 0, 0.5, 0.25]}, "method": {"name": "DD-RSH-CAM supercell at one k-point, with the atoms held where r²SCAN left them after a search in PBEsol, and corrected for its size", "program": "VASP 6.6.1, with our DFT code for the band gap and the permittivities, and pydefect 0.10.1 for the correction", "known_error": "Four deep acceptors' levels were 0.4 to 1.2 eV deeper than measured."}, "notes": ["Charges from +1 to −1 were calculated, in a supercell of 48 atoms whose images lie 9.9 Å apart. There, at one mean-value k-point, away from Γ, VASP relaxed nine defect structures with PBEsol, and then, with r²SCAN, the best at each charge that the defect held. A relaxation stops, often at its first step in the second functional, once it is predicted to gain under 4 meV more in the first or 8 meV in the second, and that gain is counted. One that runs out of steps may have up to 50 meV left. The size correction (after Kumagai and Oba) uses a static permittivity of 11.3 to 11.4 by axis. Of two sites it is on the one that is lowest at a charge of −1, by 0.26 eV in PBEsol. Its other charges were started only there, and on another site its levels may differ.", "The remaining notes are on the crystal's structure and ground state.", "The gap in r²SCAN is typically 20 to 30% too narrow, by our tests."], "caution": "Some of these results are doubtful; see the notes after them.", "structure": {"cell": {"a": 5.298, "c": 10.646}, "sites": [["Be", "2a", 0, 0, 0], ["Be", "2c", 0, 0.5, 0.25], ["Sn", "2b", 0, 0, 0.5], ["Ge", "2d", 0, 0.5, 0.75], ["P", "8g", 0.2121, 0.235, 0.1302]], "relaxed_in": "r²SCAN", "starting_structure": "a calculated one from the Open Quantum Materials Database"}, "values": {"stable_charges": null, "transition_levels": null}, "ground_state": {"method": "r²SCAN", "program": "our DFT code", "energy_above_hull_meV_per_atom": 15, "magnetic_order": "none"}, "notes_on_the_results": {"notes": ["VASP then ran DD-RSH-CAM on two of the defect's structures and on the perfect cell, with the atoms held. Those are the states that were stable in r²SCAN or might become so, and the hybrid hasn't tested any other charge. The valence-band top is the perfect cell's highest level, moved by r²SCAN's step from its k-point to the true top, and the gap of 1.7 eV is DD-RSH-CAM's by our DFT code. These values leave out spin–orbit coupling, which narrows the ground state's gap by 0.03 eV. DD-RSH-CAM's share of exact exchange falls from 100% at short range to 10% at long range, which is the inverse of the crystal's electronic permittivity, and is half way between at 0.4 Å.", "Its levels in DD-RSH-CAM aren't settled, since at a charge of 0 a carrier has a wide orbital, which in so small a cell gains up to 0.2 eV too much by exchange with itself.", "Counting from the valence-band top, the study from r²SCAN's energies, in HSE06's gap of 1.6 eV, has (0/−1) shallow, about 0.041 eV from the valence-band top by a hydrogen-like model.", "These further numbers aren't settled. By DD-RSH-CAM's own states, at 0 and −1, (0/−1) lies 0.05 eV above the valence-band top. The energy of so spread a hole depends on the cell. At its one k-point, the perfect crystal's highest filled level lies 0.55 eV below the valence-band top, and the hole gains up to 0.20 eV by exchange with itself."]}, "run_times": {"this_property": ["Our DFT code, r²SCAN DFPT permittivity and Born charges with their ground state (8 atoms, 144 k-points, further k-points of its own for the field's response): 13 s on 16 vCPUs (AMD EPYC).", "Our DFT code, RPA@r²SCAN dielectric matrix at one q-point with its ground state (8 atoms, 9 k-points, 1,341 empty bands, 150 eV screening cutoff): 21 s on 16 vCPUs (AMD EPYC).", "Our DFT code, DD-RSH-CAM single point (8 atoms, 5×5×5 k-mesh): 48 s on 16 vCPUs (Intel Xeon).", "Our DFT code, DD-RSH-CAM's screened stand-in single point with band energies, 2 runs (8 atoms, 5×5×5 k-mesh): 73 s (bands at 3 k-points) and 81 s (bands at 1 k-point) on 16 vCPUs (Intel Xeon).", "Our DFT code, r²SCAN single point (8 atoms, 75 k-points): 8 s on 4 vCPUs (Intel Xeon Platinum 8259CL).", "Our DFT code, HSE06 single point with band energies, 2 runs (8 atoms, 5×5×5 k-mesh): 53 s (bands at 1 k-point) and 65 s (bands at 3 k-points) on 16 vCPUs (Intel Xeon).", "Our DFT code, r²SCAN single point with band energies (8 atoms, 128 k-points, bands at 4 k-points): 6 s on 4 vCPUs (AMD EPYC).", "Our DFT code, r²SCAN DFPT Γ-point phonons, permittivity and Born charges with their ground state (8 atoms, 144 k-points, further k-points of its own for the field's response): 26 s on 16 vCPUs (AMD EPYC).", "pydefect, finite-size charge corrections, 10 runs: 1 to 3 s each on 4 vCPUs (AMD EPYC), summing to 23 s.", "Its runs, timed or not, include those on the perfect crystal, and the semilocal search for the defect's structures."]}}